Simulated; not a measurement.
{"formula": "NiRh3Ge", "space_group": "Cmcm", "property": "altermagnetism and spin splitting", "method": {"name": "r²SCAN", "program": "dft", "known_error": "Its classing of a given order agreed with a second analysis for all 137 antiferromagnets in our tests, so it is as sure as the calculated order and structure."}, "notes": ["The remaining notes are on the crystal's structure and ground state.", "r²SCAN can give a metal moments that are too large, or that the real one lacks, and can choose the wrong order."], "structure": {"cell": {"a": 3.959, "b": 16.847, "c": 3.939}, "sites": [["Ni", "4c", 0, 0.1509, 0.25], ["Rh", "4c", 0, 0.5578, 0.25], ["Rh", "4c", 0, 0.7492, 0.25], ["Rh", "4c", 0, 0.9438, 0.25], ["Ge", "4c", 0, 0.3477, 0.25]], "relaxed_in": "r²SCAN", "starting_structure": "a calculated one from the Alexandria database"}, "values": {"is_altermagnet": false, "largest_spin_moment_within_a_sphere_μB": 0.87}, "ground_state": {"method": "r²SCAN", "program": "dft", "energy_above_hull_meV_per_atom": 43, "magnetic_order": "antiferromagnetic"}, "notes_on_the_results": {"notes": ["In the calculated order, spins are parallel out to 4.35 Å, and opposed in all of the Ni–Ni pairs at 5.45 Å and in none at 5.59 Å. The real crystal's pattern can be another.", "It isn't an altermagnet, since a translation takes one spin's atoms to the other's, which makes the two spins' bands the same at every k-point. None of the orders that were searched is one."]}}